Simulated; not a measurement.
{"formula": "C3H10CuO8", "space_group": "P-1", "property": "band gap and magnetic moments under pressure", "method": {"name": "r²SCAN+rVV10, from cells of slightly less and more volume with the shape and atoms relaxed, at 0 K", "program": "dft", "known_error": "In our tests of r²SCAN on nine mostly stiff crystals without moments, the gap's dE/d ln V was on average 1.0 eV from the measured one and its dE/dP 7 meV per GPa, though a soft crystal's error per GPa can be many times that, and those tests say nothing of a magnet's slopes."}, "notes": ["Its molecules, chains or layers are only weakly bound to one another, so the modulus, and any slope per GPa, is rough.", "The remaining notes are on the crystal's structure and ground state.", "r²SCAN binds monovalent Cu in oxides too weakly against divalent Cu and the metal, by about 0.1 eV for each Cu atom in our test against measurement. So it makes Cu₂O unstable against CuO and Cu, though the real one is stable.", "Without a U, the gap in r²SCAN+rVV10 of a compound with moments on an open d shell can be several times too narrow.", "r²SCAN+rVV10 can choose the wrong magnetic order, or give one to a crystal that really has none."], "caution": "The crystal's structure or ground state is in some doubt; see the notes after the results.", "structure": {"cell": {"a": 5.136, "b": 7.531, "c": 9.948, "alpha": 106.36, "beta": 98.28, "gamma": 94.01}, "sites": [["Cu", "1a", 0, 0, 0], ["Cu", "1b", 0, 0, 0.5], ["H", "2i", 0.1557, 0.5445, 0.291], ["H", "2i", 0.2276, 0.9867, 0.7328], ["H", "2i", 0.2445, 0.9663, 0.2901], ["H", "2i", 0.265, 0.4593, 0.1288], ["H", "2i", 0.2627, 0.2781, 0.8765], ["H", "2i", 0.3159, 0.8088, 0.6267], ["H", "2i", 0.3098, 0.3592, 0.688], ["H", "2i", 0.3646, 0.33, 0.5324], ["H", "2i", 0.3887, 0.841, 0.3761], ["H", "2i", 0.4707, 0.1691, 0.9395], ["C", "2i", 0.1353, 0.6308, 0.8769], ["C", "2i", 0.1457, 0.42, 0.2016], ["C", "2i", 0.2887, 0.2759, 0.2512], ["O", "2i", 0.1691, 0.8884, 0.6399], ["O", "2i", 0.2108, 0.7941, 0.9612], ["O", "2i", 0.2191, 0.8915, 0.3551], ["O", "2i", 0.248, 0.1045, 0.1778], ["O", "2i", 0.2874, 0.5068, 0.8608], ["O", "2i", 0.2906, 0.1542, 0.8848], ["O", "2i", 0.3342, 0.2645, 0.6016], ["O", "2i", 0.4549, 0.3319, 0.3635]], "relaxed_in": "r²SCAN+rVV10", "starting_structure": "a measured one from the Crystallography Open Database"}, "values": {"gap_slope_with_pressure_meV_per_GPa": -48.0, "gap_slope_with_log_volume_eV": 1.25, "least_direct_gap_slope_with_log_volume_eV": 1.18, "log_moment_slope_with_log_volume": 0.05, "hydrostatic_bulk_modulus_GPa": 25.9}, "ground_state": {"method": "r²SCAN+rVV10", "program": "dft", "energy_above_hull_meV_per_atom": 52, "band_gap_eV": 1.39, "magnetic_order": "ferromagnetic", "kind_of_order_is_decided_in_this_method": false}, "notes_on_the_results": {"notes": ["With 2% less and more volume (steps of 0.02 in ln V), and the shape and atoms relaxed, in the same magnetic order, the pressure changes by +0.54 and −0.49 GPa, which is a bulk modulus of 25.9 GPa. Each 1% of volume changes a by 0.43%, b by 0.16% and c by 0.45%, and the angles too.", "The r²SCAN+rVV10 gap changes by −22 meV when squeezed and by +28 meV when stretched, so dE/d ln V is 1.25 eV and dE/dP is −48.0 meV per GPa.", "The least direct gap changes by −21 meV when squeezed and by +27 meV when stretched, so its dE/d ln V is 1.18 eV and its dE/dP is −45.7 meV per GPa.", "The integral of the spin density's size, which is 0.05 μB per atom, changes by −0.10% when squeezed and by +0.11% when stretched, so d ln m/d ln V is 0.05. The net moment doesn't change.", "The remaining notes are on the crystal's structure and ground state.", "The magnetic order is undecided, since the lowest states are too close to rank with confidence."]}, "run_times": {"this_property": ["r²SCAN+rVV10 relaxation in a fixed cell, 9 runs (44 atoms, 140 k-points, spin-polarised): from 55 s (6 steps) to 1.8 min (2 steps) on 16 vCPUs, summing to 11 min.", "r²SCAN+rVV10 single point with band energies, 3 runs (44 atoms, 140 k-points, bands at 76 k-points, spin-polarised): 27 to 53 s each on 16 vCPUs, summing to 1.8 min.", "Together these used 3.4 vCPU-hours."]}}